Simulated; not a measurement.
{"title": "Diffusion of Hf through Ti, by vacancies", "series": ["Guests in Ti, on the host's site", "Hf in elemental metals, on the host's site"], "method": "Plane-wave PAW DFT in our DFT code, in a neutral periodic cell of the ideal crystal, of fixed size, at 0 K, with no zero-point energy or spin–orbit coupling. The learned potential PET-OMat-S 1.0 proposed starting structures, and gives none of the values. r²SCAN relaxed them with quicker settings: a 2×2×2 k-mesh, a smearing of 0.2 eV, coarser grids, larger cores for a host's late metals, and plane waves that fade out around 390 eV. r²SCAN's energies are single points at those structures, on a 6×6×5 mesh (interpolated from a coarser one) with that cutoff at 390 eV and a search for lower electronic and magnetic states, and are extrapolated from a smearing of 0.1 eV to none. PBEsol, RPBE and optB86b-vdW gave single points on the coarse mesh, with spin only where r²SCAN has moments and with those structures stretched to each one's own lattice, and take r²SCAN's correction for the mesh.", "search": "The potential found 7 forms and tried 33 paths between them. r²SCAN then made 8 relaxations, screened the saddles that could matter by single points, and made 13 climbing-image elastic bands, from bent starts. No saddle's vibrations were calculated. The search allows one vacancy, within 5.2 Å of the guest, and at most one host atom on a wrong site, so it leaves out clusters of vacancies. This is diffusion through the perfect lattice, while in a real film grain boundaries are often much faster.", "definitions": "The migration barrier is the highest saddle of the lowest path found on which the guest can travel without end, over the defect's lowest form. The pair has to travel as a whole, so the vacancy must also get round the guest, or leave it and come back. A binding energy is positive where the two attract. The activation energies are the highest saddle over the lone guest on its site, with and without the cost of making the vacancy, and hold at low temperature while few guests are paired. But where a vacancy costs less than the binding energy, most guests on these sites are paired in equilibrium, so the one with equilibrium vacancies counts from the pair, and equals the migration barrier. Clusters aren't allowed for. A guest that prefers another sort of site has to pay that difference too. A removed host atom joins the host. A relaxation volume is by how much the defect would swell the crystal at a fixed shape (which the bulk modulus also assumes), and directions are on the conventional cell's three axes.", "known_errors": "Against measurements, the main method's activation energies were 7% off on average (0.23 eV, and at worst 32% too low, for Pt in Pt) for self-diffusion in 9 metals, and 6% off on average (0.22 eV, and at worst 17% too high, for Al in Zr) for 14 solutes in Ni, W, Ti and Zr. Differences between guests in one host were off by 0.28 eV, which is 74% of their mean size, and 10 of the 11 over 0.3 eV had the right sign. That misses our mark for the differences. The barrier wasn't checked apart from the other terms. In tests, a final mesh 1.6 times as dense moved 9 barriers by 0.01 eV on average (0.4% of their size, and 0.03 eV at most), and 21 vacancies' formation energies by 0.03 eV on average (1.4% of their size, and 0.13 eV at most). Cells of twice the size moved 14 barriers by 0.09 eV on average (3.0% of their size, and 0.39 eV at most), and 12 vacancies' formation energies by 0.07 eV on average (2.3% of their size, and 0.29 eV at most). VASP in our DFT code's place moved 7 barriers by 0.01 eV on average (0.3% of their size, and 0.02 eV at most), and 4 vacancies' formation energies by 0.01 eV on average (0.3% of their size, and 0.02 eV at most). The search can miss a lower path or form. Of 53 routes that a test searched again, twice as hard and with other potentials, 4 ended with a saddle or a resting form over 0.1 eV lower, and 2 with one that much higher, by up to 23% of the barrier. Binding energies are less sure in proportion. The denser mesh moved 7 of them by 0.03 eV on average (9% of their size, and 0.06 eV at most), and the larger cells moved 10 by 0.04 eV (10%, and 0.14 eV at most).", "doubts": ["Some of these results are doubtful; see the notes after them."], "host": {"name": "Ti", "structure": "hexagonal close-packed", "space_group": "P6_3/mmc (194)", "r²SCAN lattice constants, Å": [2.936, 2.936, 4.639], "r²SCAN bulk modulus, GPa": 117, "supercell": "96 sites, at least 11.74 Å from their images"}, "values": {"migration barrier, eV": {"r²SCAN": 0.51, "PBEsol": 0.53, "RPBE": 0.55, "optB86b-vdW": 0.53}, "vacancy's formation energy, eV": {"r²SCAN": 2.34, "PBEsol": 2.22, "RPBE": 2.08, "optB86b-vdW": 2.18}, "activation energy with equilibrium vacancies, eV": {"r²SCAN": 2.74, "PBEsol": 2.64, "RPBE": 2.54, "optB86b-vdW": 2.61}, "binding energy of the lowest pair, eV": {"r²SCAN": 0.1, "PBEsol": 0.1, "RPBE": 0.09, "optB86b-vdW": 0.1}, "activation energy at a fixed concentration of vacancies, eV": {"r²SCAN": 0.4, "PBEsol": 0.43, "RPBE": 0.46, "optB86b-vdW": 0.43}, "r²SCAN binding energy of a pair 5.05 Å apart, partly with the quicker settings, eV": 0.01, "the path's highest hop that moves the guest": {"in which": "the guest moves 2.56 Å", "its top over the lowest pair, eV": {"r²SCAN": 0.38, "PBEsol": 0.31, "RPBE": 0.39, "optB86b-vdW": 0.32}}, "directions": "That barrier is for travel within the (0 0 1) plane or any equivalent. A vacancy that goes further than 5.2 Å from the guest wasn't tried, and might open more directions at that barrier.", "migration barrier in all three dimensions (an upper bound), eV": {"r²SCAN": 0.55, "PBEsol": 0.53, "RPBE": 0.59, "optB86b-vdW": 0.53}, "agreement": "r²SCAN, PBEsol, RPBE and optB86b-vdW put the migration barrier from 0.51 to 0.55 eV, a spread of 8% of r²SCAN's value."}, "rates": {"about": "Each is log₁₀ of a rate in s⁻¹, as ν exp(−E/kT) with that functional's energy. ν is 2.8 THz, the frequency in a sine-shaped well of the limiting hop's r²SCAN height, length and mass. That leaves out the entropy and the number of equivalent hops, which can add two or more decades, and an error of 0.1 eV is 0.75 decades at 400 °C.", "one pair's passages over the highest saddle": {"100 °C": {"r²SCAN": 5.6, "PBEsol": 5.3, "RPBE": 5.0, "optB86b-vdW": 5.4}, "400 °C": {"r²SCAN": 8.7, "PBEsol": 8.5, "RPBE": 8.3, "optB86b-vdW": 8.5}, "800 °C": {"r²SCAN": 10.1, "PBEsol": 10.0, "RPBE": 9.9, "optB86b-vdW": 10.0}}, "one guest atom's, with equilibrium vacancies": {"100 °C": {"r²SCAN": -24.6, "PBEsol": -23.2, "RPBE": -21.9, "optB86b-vdW": -22.7}, "400 °C": {"r²SCAN": -8.1, "PBEsol": -7.3, "RPBE": -6.6, "optB86b-vdW": -7.1}, "800 °C": {"r²SCAN": -0.4, "PBEsol": 0.0, "RPBE": 0.5, "optB86b-vdW": 0.2}}}, "the lowest form, in r²SCAN": {"form": "The guest is on a site of Ti, 0.16 Å from its centre. Empty site: Ti (2.7 Å from the guest).", "guest's nearest atoms' distances, Å": {"Ti": [2.88, 2.88, 2.92, 2.95, 2.95, 2.97, 2.97, 3.01, 3.01, 3.01, 3.01]}, "guest's moment, μB": 0.0, "relaxation volume, Å³": -1.8, "atoms around the guest (x y z from it, Å)": "Ti -1.60 -0.89 2.22; Ti -0.04 1.83 2.22; Ti 1.44 -0.83 -2.40; Ti 1.46 -2.56 -0.14; Ti 2.94 0.02 -0.14; Ti -1.54 -2.53 -0.16; Ti 1.42 2.60 -0.16; Ti -0.05 1.72 -2.47; Ti -1.52 -0.81 -2.47; Ti -3.01 0.02 -0.14; Ti -1.52 2.59 -0.15"}, "the highest saddle, in r²SCAN": {"on a hop in which": "an atom of Ti moves 2.75 Å", "that atom's nearest atoms' distances, Å": {"Ti": [2.67, 2.7, 2.71, 2.73, 3.13, 3.15, 3.26, 3.28, 3.45], "Hf": [3.4]}, "guest's nearest atoms' distances, Å": {"Ti": [2.83, 2.83, 2.92, 2.93, 2.96, 2.99, 3.0, 3.03, 3.04, 3.04, 3.05, 3.4]}, "guest's moment, μB": -0.01, "relaxation volume, Å³": -2.2, "atoms around the guest (x y z from it, Å)": "Ti -0.09 1.91 2.08; Ti -1.67 -0.88 2.11; Ti 1.46 -2.53 -0.16; Ti 2.92 0.01 -0.16; Ti 1.45 -0.83 -2.45; Ti -1.55 -2.54 -0.22; Ti 1.44 2.62 -0.22; Ti -3.02 0.04 -0.21; Ti -1.49 -0.81 -2.52; Ti -0.04 1.70 -2.52; Ti -1.55 2.61 -0.22; Ti 0.74 -0.35 3.30"}, "path": {"about": "Energies here are r²SCAN's with the quicker settings, over form A, which is the lowest with the final ones. These hops can be repeated without end, and each round advances the guest by 1.47 Å along [0 1 0] on average.", "forms": {"A": {"energy, eV": 0.0, "form": "The guest is on a site of Ti, 0.16 Å from its centre. Empty site: Ti (2.7 Å from the guest)."}, "B": {"energy, eV": 0.06, "form": "The guest is on a site of Ti, 0.09 Å from its centre. Empty site: Ti (4.6 Å from the guest)."}}, "hops": [{"from": "A", "to": "B", "in which": "an atom of Ti moves 2.75 Å", "top, eV": 0.59}, {"from": "B", "to": "A", "in which": "an atom of Ti moves 2.75 Å", "top, eV": 0.59}, {"from": "A", "to": "A", "in which": "the guest moves 2.56 Å", "top, eV": 0.36}]}, "notes_on_the_results": {"doubts": ["The final run for the highest saddle fell 0.11 eV into another electronic or magnetic state, and the atoms weren't relaxed again.", "The final run for another saddle fell 0.11 eV into another electronic or magnetic state, and the atoms weren't relaxed again."]}, "run_times": ["r²SCAN relaxation of the perfect supercell, in our DFT code (96 atoms): 96 s on 16 vCPUs (AMD EPYC).", "r²SCAN single points at the full cutoff, on the fine mesh with a search for lower electronic states, and on the coarse mesh, in our DFT code, 2 runs (95 to 96 atoms): 514 to 851 s each on 16 vCPUs (AMD EPYC).", "single points in PBEsol, RPBE, optB86b-vdW, in our DFT code, 2 runs (95 to 96 atoms): 118 to 123 s each on 8 vCPUs (AMD EPYC).", "relaxations of a reference crystal or molecule in each functional, in our DFT code, 4 runs (2 atoms): 6 to 14 s each on 8 vCPUs (AMD EPYC).", "a search for forms and paths with the learned potential PET-OMat-S 1.0, which only proposes structures (95 atoms): 243 s on 8 vCPUs (AMD EPYC).", "a stretch of the search for the lowest path, which is many r²SCAN relaxations and elastic bands, in our DFT code (95 atoms): 265 s on one H100.", "r²SCAN single points at the full cutoff, on the fine mesh with a search for lower electronic states, and on the coarse mesh, in our DFT code, 8 runs (95 to 96 atoms): 51 to 128 s each on one H100.", "single points in PBEsol, RPBE, optB86b-vdW, in our DFT code, 2 runs (95 to 96 atoms): 12 to 113 s each on one H100.", "a search for single sites' forms with the learned potential PET-OMat-S 1.0, which only proposes structures, 2 runs (95 to 96 atoms): 61 to 112 s each on 4 vCPUs (AMD EPYC).", "r²SCAN relaxations of one site, in our DFT code, 2 runs (95 to 96 atoms): 104 to 255 s each on 8 vCPUs (AMD EPYC, AMD EPYC 9755)."]}